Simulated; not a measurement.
{"formula": "MnCoGa", "space_group": "I4mm", "property": "surface energy and work function", "of": {"face": "(0 0 1)", "terminations": ["Ga, with Co at 1.30 Å beneath it as cut", "Mn, with Co at 1.33 Å beneath it as cut"]}, "method": {"name": "r²SCAN on a slab", "program": "dft", "known_error": "In our r²SCAN tests on four faces of Fe and Ni, work functions were 0.25 to 1.0 eV too low, and Fe's mean surface energy matched measurement; other magnets' are untested."}, "notes": ["The slab was started in the crystal's magnetic order, and no other was tried at the face.", "The surface stress is rough: in our test on one face of a metal, it went from 0.8 to 1.9 N/m with the mesh and the thickness.", "The moments are sizes, for each element's outermost atoms, however deep those lie. Each is within a sphere whose radius is about 0.4 of its atom's shortest bond, so a change in that bond at the face changes the value by that alone.", "The cut breaks 43.2 Mn–Ga (2.63 Å), 10.8 Co–Ga (2.84 Å) and 10.8 Mn–Co (2.81 Å) bonds per nm², for the two new faces together.", "The slab's two sides differ, so its energy and stress are their means, and any pair of numbers is in the order of the terminations.", "The slab is bare and stoichiometric. A learned potential (PET-OMat) chose its cut and starting positions, from which r²SCAN relaxed it, with its middle held. A reconstruction may have been missed, and no other thickness was tried.", "The remaining notes are on the crystal's structure and ground state.", "r²SCAN can give a metal moments that are too large, or that the real one lacks, and can choose the wrong order.", "r²SCAN's large moments on Mn made several metals' volumes over 5% too large in our tests."], "structure": {"cell": {"a": 3.045, "c": 8.286}, "sites": [["Mn", "2a", 0, 0, 0], ["Co", "2a", 0, 0, 0.3393], ["Ga", "2a", 0, 0, 0.6824]], "relaxed_in": "r²SCAN", "starting_structure": "a calculated one from the Alexandria database", "slab": {"atoms": 12, "thickness_A": 16.6, "surface_cell": {"a": 3.04, "b": 3.04, "gamma": 90.0}}}, "values": {"mean_surface_energy_J_per_m2": 1.53, "work_function_eV": [4.12, 3.53], "mean_tensile_surface_stress_averaged_over_directions_N_per_m": 3.1, "outer_atoms_move_out_from_slab_middle_A": [{"Ga": 0.01}, {"Mn": 0.03}], "moment_within_spheres_of_topmost_atoms_μB": [{"Co": 1.7, "Mn": 3.58}, {"Co": 1.35, "Mn": 3.96}], "their_moment_within_spheres_in_the_crystal_μB": [{"Co": 1.58, "Mn": 3.54}, {"Co": 1.58, "Mn": 3.54}]}, "ground_state": {"method": "r²SCAN", "program": "dft", "energy_above_hull_meV_per_atom": 0, "magnetic_order": "ferromagnetic"}, "run_times": {"this_property": ["The learned potential PET-OMat, first guess at the structure, which DFT may not use (3 atoms): 11 s on 4 vCPUs (Intel Xeon).", "The learned potential PET-OMat, screening and relaxations of candidate slabs, 3 runs (at most 96 atoms): from 19 s (1 face) to 79 s (12 faces) on 16 vCPUs, summing to 2.1 min.", "r²SCAN relaxation in a fixed cell (15 atoms, 81 k-points, spin-polarised, cell with vacuum, 5 steps): 4.4 min on 4 vCPUs (Intel Xeon Platinum 8488C).", "r²SCAN single point, 3 runs (spin-polarised): from 57 s (3 atoms, 5,184 k-points) to 5.2 min (15 atoms, 169 k-points, cell with vacuum) on 4 vCPUs (Intel Xeon), summing to 7.3 min.", "r²SCAN relaxation in a fixed cell, 3 runs (spin-polarised, cell with vacuum): from 27 s (12 atoms, 144 k-points, 4 steps) to 70 s (24 atoms, 60 k-points, 5 steps) on 16 vCPUs, summing to 2.7 min.", "r²SCAN single point, 4 runs (spin-polarised): from 36 s to 1.9 min (both of those: 12 atoms, 324 k-points, cell with vacuum) on 16 vCPUs, summing to 4.5 min.", "r²SCAN single point (3 atoms, 7,452 k-points, spin-polarised): 2.9 min on 4 vCPUs (Intel Xeon).", "Together these used 3.5 vCPU-hours.", "These runs were for 4 cuts of its faces together."]}}